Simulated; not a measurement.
{"formula": "Fe10OF19", "space_group": "P1", "property": "orbital make-up of the electronic states", "method": {"name": "r²SCAN+U (U = 2.5 eV on Fe), with Löwdin's projections of the states", "program": "our DFT code", "known_error": "In our tests on eleven compounds of Cr to Ni, VASP's U, which acts on other orbitals than our DFT code's, gave the d states 1 to 9 points more of the valence edge, in one made the lowest empty state another band's, and moved the d states' centre up by up to 0.4 eV and the anion's p down by up to 0.6 in the five where those were compared, while another choice of orbitals often changes a share by 10 to 60% of itself."}, "notes": ["Our DFT code projects the states on free atoms' orbitals, made orthogonal by Löwdin's method, and our own script averages over energy, so counts and shares are approximate.", "A shell's centre is the mean energy of the middle 80% of its filled states, over all its element's atoms, and its marks are the means around their 10% and 90% points. Its count includes its share of the bonds, so a formally empty shell has one too.", "What a shell has below the lowest energy that is counted, as in the 2s bands of N, O and F, is left out, so its count can be short.", "Energies are from the valence-band top, and states are counted down to −12 eV. A shell may have gaps between its marks, so its centre is a mean and needn't be a level. Weight in a distant band can pull a mark far out, and the centre too.", "The U lowers the filled states of the shell that it acts on and raises the empty ones, so these figures depend on its size.", "The shares of the highest filled and the lowest empty state are means over any states that are degenerate with them. Those within 0.3 eV can differ, since a flatter band nearby can outweigh that state.", "The rest of the states lies in shells that aren't named, such as most elements' outer s, or in no orbital, as between the atoms. Most metals' empty p shells aren't projected on, so their neighbours' counts and shares take in part of that weight.", "The remaining notes are on the crystal's structure and ground state.", "In our tests on five chlorides and bromides, the gap in r²SCAN with a U was up to 1.5 eV too narrow. We have tested no fluoride, whose gap may be several eV too narrow.", "r²SCAN+U can choose the wrong magnetic order, or give one to a crystal that really has none."], "caution": "The crystal's structure or ground state is in some doubt; see the notes after the results.", "structure": {"cell": {"a": 4.703, "b": 8.066, "c": 9.961, "alpha": 73.79, "beta": 89.63, "gamma": 89.74}, "sites": [["Fe", "1a", 0, 0, 0], ["Fe", "1a", -0.0054, 0.3764, 0.8127], ["Fe", "1a", 0.4624, 0.0919, 0.724], ["Fe", "1a", 0.4714, 0.2897, 0.1187], ["Fe", "1a", 0.4784, 0.491, 0.5146], ["Fe", "1a", 0.4808, 0.8925, 0.3155], ["Fe", "1a", 0.4836, 0.6859, 0.9125], ["Fe", "1a", 0.9742, 0.79, 0.6178], ["Fe", "1a", 0.973, 0.1902, 0.4202], ["Fe", "1a", 0.9761, 0.5969, 0.2134], ["O", "1a", 0.1757, 0.1376, 0.8478], ["F", "1a", 0.174, 0.9496, 0.436], ["F", "1a", 0.1711, 0.3526, 0.2368], ["F", "1a", 0.1779, 0.55, 0.6336], ["F", "1a", 0.1807, 0.7636, 0.0307], ["F", "1a", 0.2621, 0.0484, 0.1402], ["F", "1a", 0.2823, 0.654, 0.33], ["F", "1a", 0.2713, 0.45, 0.9395], ["F", "1a", 0.2793, 0.2505, 0.535], ["F", "1a", 0.2842, 0.8432, 0.7348], ["F", "1a", 0.6779, 0.3326, 0.6946], ["F", "1a", 0.6889, 0.9215, 0.9008], ["F", "1a", 0.6711, 0.1331, 0.2995], ["F", "1a", 0.6763, 0.532, 0.0964], ["F", "1a", 0.6806, 0.7322, 0.493], ["F", "1a", 0.7707, 0.0301, 0.6011], ["F", "1a", 0.7704, 0.2111, 1.0065], ["F", "1a", 0.7803, 0.4359, 0.3931], ["F", "1a", 0.7848, 0.6203, 0.7969], ["F", "1a", 0.784, 0.8471, 0.1834]], "relaxed_in": "r²SCAN+U (U = 2.5 eV on Fe)", "starting_structure": "a calculated one from the Materials Project"}, "values": {"filled_shells": {"Fe 3d": {"electrons_per_atom": 6.1, "centre_eV": -3.67, "lower_mark_eV": -7.3, "upper_mark_eV": -0.6}, "O 2p": {"electrons_per_atom": 5.2, "centre_eV": -3.41, "lower_mark_eV": -6.4, "upper_mark_eV": -1.6}, "F 2p": {"electrons_per_atom": 5.7, "centre_eV": -5.62, "lower_mark_eV": -7.3, "upper_mark_eV": -3.6}}, "shares_within_0.3_eV_of_the_valence_band_top_percent": {"Fe 3d": 94, "F 2p": 4, "O 2p": 1, "the rest": 1}, "shares_within_0.3_eV_of_the_conduction_band_bottom_percent": {"Fe 3d": 88, "O 2p": 7, "F 2p": 3, "the rest": 2}, "shares_of_the_highest_filled_state_percent": {"Fe 3d": 96, "F 2p": 3, "the rest": 1}, "shares_of_the_lowest_empty_state_percent": {"Fe 3d": 93, "F 2p": 4, "O 2p": 2, "the rest": 1}}, "ground_state": {"method": "r²SCAN+U", "program": "our DFT code", "energy_above_hull_meV_per_atom": 14, "magnetic_order": "antiferromagnetic"}, "notes_on_the_results": {"notes": ["The remaining notes are on the crystal's structure and ground state.", "The electrons with a U may settle in several states, and this is the lowest that a search found in this cell."]}, "run_times": {"this_property": ["Our DFT code, r²SCAN+U single point with density of states (60 atoms, 54 k-points, 288-point k-mesh for the density of states, spin-polarised): 44 min on 16 vCPUs (Intel Xeon)."]}}